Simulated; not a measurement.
{"formula": "Y3Rh2Si3", "space_group": "Cmcm", "property": "surface energy and work function", "of": {"face": "(1 0 0)", "termination": "Y3Rh2Si3, with Y3Rh2Si3 at 2.09 Å beneath it as cut"}, "method": {"name": "r²SCAN on a slab", "program": "dft", "known_error": "In our r²SCAN tests, work functions were 0.2 eV too low on average and up to 0.7 (37 faces of 16 crystals), and five elements' mean surface energies within 21% of measurement; compounds' are untested."}, "notes": ["The surface stress is rough: in our test on one face of a metal, it went from 0.8 to 1.9 N/m with the mesh and the thickness.", "The cut breaks 19.1 Y–Si (2.92 to 3.09 Å), 10.9 Y–Rh (3.06 to 3.23 Å), 5.5 Rh–Si (2.42 Å), 5.5 Y–Y (3.69 Å) and 2.7 Rh–Rh (3.11 Å) bonds per nm², for the two new faces together.", "The slab is bare and stoichiometric. A learned potential (PET-OMat) chose its cut and starting positions, from which r²SCAN relaxed it. A reconstruction may have been missed, and no other thickness was tried."], "structure": {"cell": {"a": 4.177, "b": 10.655, "c": 13.749}, "sites": [["Y", "4c", 0, 0.1445, 0.25], ["Y", "8f", 0, 0.4203, 0.1136], ["Rh", "8f", 0, 0.2854, 0.5794], ["Si", "4c", 0, 0.8361, 0.25], ["Si", "8f", 0, 0.1117, 0.0396]], "relaxed_in": "r²SCAN", "starting_structure": "a calculated one from the Materials Project", "slab": {"atoms": 80, "thickness_A": 10.4, "surface_cell": {"a": 10.66, "b": 13.75, "gamma": 90.0}}}, "values": {"surface_energy_J_per_m2": 1.81, "work_function_eV": 3.94, "tensile_surface_stress_averaged_over_directions_N_per_m": 2.0, "outer_atoms_move_out_from_slab_middle_A": {"Si": {"least": 0.06, "greatest": 0.22}, "Y": -0.06, "Rh": -0.17}}, "ground_state": {"method": "r²SCAN", "program": "dft", "energy_above_hull_meV_per_atom": 5, "magnetic_order": "none"}, "run_times": {"this_property": ["The learned potential PET-OMat, first guess at the structure, which DFT may not use (16 atoms): 9 s on 4 vCPUs (AMD EPYC).", "The learned potential PET-OMat, screening and relaxations of candidate slabs, 3 runs (at most 112 atoms): from 53 s (1 face) to 5.2 min (14 faces) on 16 vCPUs (AMD EPYC), summing to 7.3 min.", "r²SCAN relaxation in a fixed cell, 3 runs (cell with vacuum): from 24 s (16 atoms, 81 k-points, 5 steps) to 3.1 min (80 atoms, 12 k-points, 8 steps) on 16 vCPUs (AMD EPYC), summing to 4.1 min.", "r²SCAN single point, 6 runs: from 24 s (16 atoms, 676 k-points) to 1.8 min (16 atoms, 768 k-points) on 16 vCPUs (AMD EPYC), summing to 5.3 min.", "Together these used 4.5 vCPU-hours.", "These runs were for 3 cuts of its faces together."]}}